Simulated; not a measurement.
{"formula": "La2CoFeO6", "space_group": "R-3", "property": "electronic permittivity and Born charges", "method": {"name": "HSE06 perturbation theory, with the ions held, on the structure from r²SCAN+U (U = 2.3 eV on Co and 2.5 eV on Fe), in its magnetic order and averaged over that order's domains", "program": "dft", "known_error": "In our tests of HSE06 on 15 magnetic insulators, beside four in which it gave no value or didn't finish, the electronic permittivity was typically 6% from the measured one, and no crystal's mean error was much over 10%, except in two compounds of Eu, whose values were 20 and 51% too high."}, "notes": ["The indices and the reflectance, at normal incidence, hold well below the gap and above the vibrations, and the polarisability is by Clausius and Mossotti's relation. A single permittivity is a mean over directions, and the single index and the reflectance follow from the mean electronic permittivity. The principal indices are listed lowest first, and the birefringence is their spread.", "Tensors have x along a and y in the plane of a and b, and a Born tensor is that of the atom at its site's listed position, with a row for each direction of the field.", "The structure's stability wasn't tested in HSE06.", "The remaining notes are on the crystal's structure and ground state.", "In our tests on oxides, the gap in r²SCAN with a U missed measured ones by 0.5 eV on average, and was about as often too wide as too narrow.", "r²SCAN+U can choose the wrong magnetic order, or give one to a crystal that really has none."], "values": {"electronic_permittivity": 5.73, "refractive_index": 2.39, "principal_refractive_indices": [2.358, 2.41, 2.41], "birefringence": 0.052, "reflectance_below_the_gap": 0.169, "electronic_polarisability_Å3_per_formula_unit": 16.9, "electronic_permittivity_tensor": [[5.81, 0, 0], [0, 5.81, 0], [0, 0, 5.56]], "born_charges_e": [{"site": "La", "mean": 4.27, "tensor": [[4.4, 0.02, 0], [-0.02, 4.4, 0], [0, 0, 4.02]]}, {"site": "Co", "mean": 2.8, "tensor": [[2.87, 0.12, 0], [-0.12, 2.87, 0], [0, 0, 2.66]]}, {"site": "Fe", "mean": 4.48, "tensor": [[4.58, -0.16, 0], [0.16, 4.58, 0], [0, 0, 4.28]]}, {"site": "O", "mean": -2.64, "tensor": [[-2.86, -0.36, 0.59], [-0.35, -2.55, 0.35], [0.61, 0.38, -2.5]]}]}, "structure": {"cell": {"a": 5.506, "c": 13.234}, "sites": [["La", "6c", 0, 0, 0.2491], ["Co", "3a", 0, 0, 0], ["Fe", "3b", 0, 0, 0.5], ["O", "18f", 0.0061, 0.4447, 0.7491]], "relaxed_in": "r²SCAN+U (U = 2.3 eV on Co and 2.5 eV on Fe)", "starting_structure": "a calculated one from the Open Quantum Materials Database"}, "ground_state": {"method": "r²SCAN+U", "program": "dft", "energy_above_hull_meV_per_atom": 0, "magnetic_order": "ferromagnetic"}, "run_times": {"this_property": ["HSE06 single point (10 atoms, 48 k-points, spin-polarised): 5.7 min on 16 vCPUs (AMD EPYC).", "HSE06 DFPT permittivity and Born charges with their ground state (10 atoms, 48 k-points, further k-points of its own for the field's response, spin-polarised): 8.7 min on 16 vCPUs (AMD EPYC).", "Together these used 3.8 vCPU-hours."]}}